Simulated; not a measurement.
{"formula": "Rb3AgNp2S6", "space_group": "C2/m", "property": "band gap", "method": {"name": "HSE06, without phonons or spin–orbit coupling", "program": "dft", "known_error": "We have no test on such magnets, and in our tests on four magnetic dioxides of actinides HSE06 missed the measured gap by 0.3 eV on average."}, "notes": ["Whether the gap is direct is judged in the zone of the magnetic cell, which is twice as large as the crystal's primitive cell and folds its bands.", "Spin–orbit coupling, which is left out, splits a partly filled f shell, and may change this gap markedly.", "The remaining notes are on the crystal's structure and ground state.", "A partly filled 5f shell has several states in r²SCAN, and a calculation can end in one that is up to 0.1 eV per atom above the lowest, with another gap and another ranking of the magnetic orders.", "The ground state's moments on neptunium are the spins alone, without the orbital moments that spin–orbit coupling brings. The real moments on neptunium, and their order, may be quite different, or they may vanish.", "r²SCAN puts the filled 5f levels of neptunium too high and the empty ones too low, so the real gap may be much wider than r²SCAN's.", "r²SCAN+rVV10 can choose the wrong magnetic order, or give one to a crystal that really has none."], "values": {"band_gap_eV": 2.11, "gap_type": "direct", "least_direct_gap_eV": 2.11, "band_gap_with_spin_orbit_eV": null}, "structure": {"cell": {"a": 7.002, "b": 12.175, "c": 7.929, "beta": 106.74}, "sites": [["Rb", "2a", 0, 0, 0], ["Rb", "4g", 0, 0.3451, 0], ["Ag", "2d", 0, 0.5, 0.5], ["Np", "4h", 0, 0.1675, 0.5], ["S", "4i", 0.2135, 0, 0.6898], ["S", "8j", 0.2433, 0.322, 0.6986]], "relaxed_in": "r²SCAN+rVV10", "starting_structure": "a calculated one from the Alexandria database"}, "ground_state": {"method": "r²SCAN+rVV10", "program": "dft", "energy_above_hull_meV_per_atom": 41, "band_gap_eV": 0.97, "band_gap_with_spin_orbit_eV": 0.86, "magnetic_order": "antiferromagnetic"}, "notes_on_the_results": {"notes": ["HSE06 with spin–orbit coupling isn't set up here for magnets. The change that the coupling makes in r²SCAN+rVV10 would leave a gap of 2.00 eV, but what it does to this partly filled shell there needn't hold in HSE06."]}, "run_times": {"this_property": ["HSE06 single point with band energies, 2 runs (24 atoms, 12 k-points, bands at 9 k-points, spin-polarised): 13 to 20 min each on 32 vCPUs.", "PBEsol+U single point, 2 runs (24 atoms, 4 k-points, spin-polarised): 8 to 89 s each on 4 vCPUs (AMD EPYC).", "PBEsol+U search for the lowest filling of the orbitals (24 atoms, 4 k-points, spin-polarised, light settings): 72 s on 4 vCPUs (AMD EPYC).", "Together these used 18 vCPU-hours."]}}